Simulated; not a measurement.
{"formula": "Ba2SiS4", "space_group": "Pnma", "property": "lattice thermal conductivity", "of": {"temperature_K": 300}, "method": {"name": "the phonons' Boltzmann equation with three-phonon, four-phonon and isotope scattering, and wave-like tunnelling between branches, on forces from r²SCAN+rVV10", "program": "The DFT code, phono3py 4.13 and FourPhonon 1.3, with our own scripts for the force constants", "known_error": "In our test of r²SCAN near 300 K on 7 crystals with such strongly damped phonons, it was typically a factor of 1.4 from the measured value, and mostly too low."}, "notes": ["The crystal is taken as perfectly ordered, and any mixing of its elements on one kind of site, as in a solid solution, would usually lower the conductivity, and greatly if their masses differ widely.", "The conductivity is a mean over directions, for the perfect lattice as it is at 0 K, whether or not that survives to this temperature.", "The force constants were fitted to the forces in 50 randomly displaced supercells, with Born charges found by perturbation theory with r²SCAN.", "The strongest bonds set the cubic forces' share, which says little of a loosely held atom.", "The carriers' medians are weighted by the heat that each mode carries, and that of the free path needn't be the product of the other two. These medians follow whichever modes still carry the heat, so more scattering can raise them.", "Branches are counted from the lowest at each wavevector.", "The phonons' mesh has 175 wavevectors, and a listed mode's share of the heat is that of all its equivalent wavevectors together. The modes nearest Γ also stand for the longer waves that the mesh misses, so their shares, and those of the lowest frequencies, depend on the mesh. The four-phonon rates are sampled at random, so the lifetime and share of a mode that is scattered mostly that way can be far off.", "Tunnelling between branches is in the conductivity, and is left out of the shares of the heat and of the medians.", "The grains' walls are taken to scatter every phonon. The values by axis within one grain have the bulk crystal's tunnelling.", "An element's sites are numbered in the order in which the structure lists them.", "Wavevectors q are in the reciprocal axes of the conventional cell.", "The remaining notes are on the crystal's structure and ground state.", "The gap in r²SCAN+rVV10 is typically 20 to 30% too narrow, by our tests."], "caution": "Some of these results are doubtful; see the notes after them.", "values": {"conductivity_W_per_m_K": 0.53, "conductivity_by_axis_W_per_m_K": {"a": 0.55, "b": 0.6, "c": 0.44}, "isotopically_pure_conductivity_W_per_m_K": 0.54, "conductivity_in_100_nm_grains_W_per_m_K": 0.48, "conductivity_by_axis_within_one_100_nm_grain_W_per_m_K": {"a": 0.5, "b": 0.57, "c": 0.37}, "frequency_below_which_heat_is_carried_in_100_nm_grains_cm-1": {"50%": 44, "90%": 242}, "percent_of_heat_by_the_lowest_three_branches_in_100_nm_grains": 43, "lattice_thermal_diffusivity_mm2_per_s": 0.37, "isochoric_heat_capacity_MJ_per_m3_K": 1.43, "heat_carriers": {"median_free_path_nm": 5.2, "median_speed_km_per_s": 1.7, "median_lifetime_ps": 3.0, "percent_of_heat_capacity_that_carries_half_the_heat": 0.76}, "frequency_below_which_heat_is_carried_cm-1": {"50%": 35, "90%": 189}, "percent_of_heat_by_frequency_cm-1": {"0 to 50": 64, "50 to 100": 17, "100 to 150": 6, "150 to 200": 4, "200 to 250": 2, "250 to 300": 3, "over 300": 5}, "percent_of_heat_by_branch": {"1": 15, "2": 25, "3": 11, "4": 2, "5": 5, "6": 6, "7 to 84": 37}, "modes_that_carry_the_most_heat": [{"branch": 3, "at": "q = (0, 0, 1/5)", "equivalent_wavevectors": 2, "frequency_cm-1": 20, "speed_km_per_s": 3.2, "lifetime_ps": 21, "percent_of_heat": 6.0}, {"branch": 2, "at": "q = (0, 0, 1/5)", "equivalent_wavevectors": 2, "frequency_cm-1": 11, "speed_km_per_s": 1.9, "lifetime_ps": 55, "percent_of_heat": 5.7}, {"branch": 2, "at": "q = (0, 1/7, 1/5)", "equivalent_wavevectors": 4, "frequency_cm-1": 21, "speed_km_per_s": 2.3, "lifetime_ps": 15, "percent_of_heat": 4.8}, {"branch": 1, "at": "q = (1/5, 0, 0)", "equivalent_wavevectors": 2, "frequency_cm-1": 16, "speed_km_per_s": 2.0, "lifetime_ps": 27, "percent_of_heat": 4.7}, {"branch": 2, "at": "q = (0, 1/7, 0)", "equivalent_wavevectors": 2, "frequency_cm-1": 18, "speed_km_per_s": 2.5, "lifetime_ps": 12, "percent_of_heat": 2.9}, {"branch": 2, "at": "q = (1/5, 0, 0)", "equivalent_wavevectors": 2, "frequency_cm-1": 19, "speed_km_per_s": 2.3, "lifetime_ps": 12, "percent_of_heat": 2.8}, {"branch": 2, "at": "q = (1/5, 0, 1/5)", "equivalent_wavevectors": 4, "frequency_cm-1": 21, "speed_km_per_s": 2.2, "lifetime_ps": 7.2, "percent_of_heat": 2.3}, {"branch": 6, "at": "q = (1/5, 1/7, 0)", "equivalent_wavevectors": 4, "frequency_cm-1": 46, "speed_km_per_s": 3.1, "lifetime_ps": 3.3, "percent_of_heat": 2.1}], "heat_capacity_weighted_anharmonic_linewidth_percent_of_frequency": 6.4, "cubic_forces_at_classical_thermal_displacements_percent_of_harmonic": 18, "four_phonon_percent_of_heat_carrying_phonons_scattering": 19, "tunnelling_percent_of_conductivity": 38}, "structure": {"cell": {"a": 8.924, "b": 6.758, "c": 12.035}, "sites": [["Ba", "4c", 0.0204, 0.25, 0.1709], ["Ba", "4c", 0.367, 0.25, 0.911], ["Si", "4c", 0.2677, 0.25, 0.5759], ["S", "4c", 0.003, 0.25, 0.9024], ["S", "4c", 0.1911, 0.25, 0.409], ["S", "8d", 0.1747, 0.5058, 0.6475]], "relaxed_in": "r²SCAN+rVV10", "starting_structure": "a calculated one from the Materials Project"}, "ground_state": {"method": "r²SCAN+rVV10", "program": "dft", "energy_above_hull_meV_per_atom": 0, "magnetic_order": "none"}, "notes_on_the_results": {"notes": ["The conductivity would be 17% higher without four-phonon scattering, and unchanged in the relaxation-time approximation.", "Our own correction for the longest sound waves, which phono3py's mesh samples poorly, gives 10% of the conductivity.", "Tunnelling isn't calculated again for the mean values without four-phonon scattering, with one isotope of each element and in grains, but is held at 0.20 W/(m K).", "By the fitted force constants, the lowest optical mode at Γ is 33 cm⁻¹, moving the atoms mostly along a, with 65% of its kinetic energy on Ba (53% on Ba2 and 12% on Ba1) and 29% on S (17% on S3); and the lowest mode of the waves that double the cell, at q = (0, 0, 1/2), is 24 cm⁻¹, moving the atoms mostly along b, with 65% of its kinetic energy on Ba (38% on Ba2 and 27% on Ba1) and 29% on S (16% on S3). Under 40 cm⁻¹ the fit can be off by tens of cm⁻¹, and can hide a weak instability.", "At 300 K its phonons are strongly damped. Heat then also shifts their frequencies, which is left out, and can change the value by a third or more.", "A separate calculation of its harmonic spectrum, by frozen waves, found no imaginary mode at its own wavevectors."]}, "run_times": {"this_property": ["Drawing of randomly displaced supercells: 2 s on 4 vCPUs (AMD EPYC).", "r²SCAN+rVV10 single point, 54 runs: from 16 s (84 atoms, 4 k-points) to 62 s (140 atoms, 6 k-points) on 16 vCPUs (AMD EPYC), summing to 26 min.", "r²SCAN DFPT permittivity and Born charges with their ground state (28 atoms, 18 k-points, further k-points of its own for the field's response): 80 s on 16 vCPUs (AMD EPYC).", "phono3py and FourPhonon, phonon Boltzmann transport with three-phonon scattering and randomly sampled four-phonon processes, after a fit of force constants to given forces (28 atoms, 175 three-phonon q-points): 4.8 min on 16 vCPUs (Intel Xeon).", "Together these used 8.7 vCPU-hours."]}}